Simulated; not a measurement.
{"property": "capture of carriers at a defect's level", "host": "wurtzite AlN", "formula": "AlN", "space_group": "P6_3mc", "defect": "Zr on a site of Al next to a vacancy of N", "symbol": "Zr_Al–v_N", "level": "(0/-1)", "series": ["Capture at the levels of Zr_Al–v_N in wurtzite AlN", "Capture at the (0/-1) level of Zr_Al in wurtzite AlN, alone and with a neighbouring defect", "Capture at the (0/-1) level of v_N in wurtzite AlN, alone and with a neighbouring defect"], "method": "Every value is calculated by DFT, and not measured, in our plane-wave PAW DFT code. Each is under its method's name: the screened hybrid HSE06; DD-r²SCAN, which is r²SCAN with a share of 1/ε∞ = 0.236 of unscreened exact exchange; the middle-range hybrid HISS; or plain r²SCAN, whose gap is too narrow. The cell has 160 sites, on r²SCAN's lattice, with one mean-value k-point and smooth cutoffs centred on 480 eV (HSE06 and HISS) and 510 eV (DD-r²SCAN and r²SCAN). Each charge's start came from a search of many sites, shapes and spins in r²SCAN and HSE06, on an earlier build. HSE06 relaxed those starts. To find two states that a downhill path joins, one charge's structure is then given the other charge and relaxed. Each method relaxed both states at those spins, and followed each along the line through the minima, with closed shells kept unpolarised. Lower electronic states were searched for at both minima's structures, and not at the other points. The points take a looser SCF tolerance than the default, which moved a test's energy by under 0.2 meV. Where the carrier leaves its orbital on the defect, the difference of the two curves is extended as a straight line. Levels have Kumagai and Oba's correction (Phys. Rev. B 89, 195205), and count from that method's own band edges. The ions beyond the cell are added, as a second vibration that a point charge displaces, to the relaxation energies, Huang–Rhys factors, light, barriers and cross-sections. Cross-sections follow Alkauskas, Yan and Van de Walle (Phys. Rev. B 90, 075202), on each method's anharmonic curves. All take HSE06's electron–phonon coupling with the bands within 26 meV of the edge, uncorrected for the cell's charge, and a point charge's Sommerfeld factor at HSE06's harmonic mean mass. That analysis is by our own code. There is no spin–orbit coupling, dispersion term, vibrational entropy or narrowing of the gap by vibrations.", "lab_check": {"result": "This kind missed most of the marks that were set before it was compared with measurements. Only its levels passed. The figures are HSE06's, mostly for Si, Ge and GaN, and no gate oxide or silicon nitride was checked.", "levels": "Passed in HSE06 and DD-r²SCAN, and missed in the other two. 55 of 57 were found, and missed by 0.13 eV on average (10% of the gap), and by up to 0.67. DD-r²SCAN's missed by 0.13, HISS's by 0.18 and r²SCAN's by 0.28. Differences within a host missed by 0.14 eV, which is 90% of their mean size, though those over 0.2 eV had the right sign in 93% of pairs. The only three in oxides (Ga₂O₃ and ZnO) were all about 0.4 eV too shallow (34 to 71% of their depth). HSE06's gaps of GaN and AlN are 8% too narrow, and the other hybrids' 5 to 16% too wide. Oxides' gaps may be further off.", "relaxation_energies": "Missed. 20 were too large by 0.17 eV on average (53% of the measured mean), as an offset and not a factor, and the other hybrids' were larger still. In GaN about 0.07 eV of that comes from how the measured ones are defined. Changes within a host were good to 28%, and those over 0.1 eV had the right sign in 96% of pairs. Ten phonon energies were 37% too low, largely as they leave out the ions beyond the cell.", "light": "Missed. All 16 energies were too low, by 0.45 eV on average (17%; DD-r²SCAN's missed by 12% and HISS's by 11%) and by up to 1.3 in ZnO, though changes over 0.2 eV within a host all had the right sign. Ten widths in GaN were within 11% on average, but their order was unreliable.", "cross_sections": "Missed badly. 30 of 44 got a value. The 16 that release under three times their relaxation energy were off by a median factor of 10, and by up to 10⁵. The other 14 were off by a median factor of about 6,000, and by up to 10¹⁰ or more, nearly all too low, as were all 7 at attractive centres.", "barriers": "Missed. The cross-sections' own had a value for only 11, which missed by 0.02 eV on average, or as much as their size. Of the 16 classical barriers on the curves, 8 were under 0.1 eV, and the rest were 0.12 to 2.3 eV. So a high barrier or a small cross-section here doesn't show that the real capture is slow."}, "known_error": "A random sample, of 69 levels of 25 defects, was repeated in HSE06 in a cell about twice as large, at one k-point. In gaps over 2 eV the levels moved by 0.3% of the gap on average, the relaxation energies by 1.5% of their mean and the barriers by 5% of theirs. In narrower gaps those were 1.3%, 7% and 27%, the last mostly in a few cases. Cross-sections typically moved under twofold, but at worst by over 10⁵ (in Ge). By the later, fuller set of those repeats, about one in nine distances between the minima, and one in seven Huang–Rhys factors, moved by 10% or more. Searching 26 crossings in all coordinates changed their barriers by about 20% of their mean, and lowered 5 by over 0.1 eV. In a small cell, VASP's HSE06 repeated 172 sums of the two relaxation energies to 0.3% of their mean in the wider gaps, and to 0.5% in the narrower. In one more it ended in another electronic state, and was 55% higher. A barrier that rests on an extended curve is rough. Searching 61 defects again, with three times the random moves, found a lower state at 7 of their 183 stable charges (4%).", "definitions": "Q is the mass-weighted distance along the straight line from the higher charge's minimum (x = 0) to the lower's (x = 1). A charge's relaxation energy is its energy at the other's structure above its own minimum. Its phonon energy is from the cell's curvature along Q about that minimum, and its Huang–Rhys factor counts the phonons in its relaxation. A barrier on the curves is the least classical energy at which the two states meet, with the carrier at its band's edge. Tunnelling or a crossing off the line can make a real activation energy far lower, and a repulsive centre's field adds to it. Marcus's is (released − λ)²/4λ, for the mean relaxation energy λ, where the two are within twofold. A capture is inverted if it releases more than the final charge's relaxation energy. Light's energies are vertical ones, between the level and that band's edge. They're given where they lie in the gap and both charges keep the carrier on the defect, and don't show that it glows. A width is at half height, for a Gaussian. It takes one vibration along the line for all those in the cell, and so is narrower than they would give wherever soft and stiff ones both take part. A cross-section is for direct capture by many phonons alone, into one final structure, and is the coefficient over √(3kT/m), with the density-of-states mass. It leaves out capture through excited or hydrogen-like states, other vibrations, Auger capture and light, so a real one can be far larger. The carrier is taken to be in its band, though many oxides trap holes by themselves. A host's atom between the sites, with an empty site beside it, has sometimes just swung aside by about 1 Å, with its bonds whole. A small v is a vacancy.", "band_gap_eV": {"HSE06": 5.59, "DD-r²SCAN": 6.65, "HISS": 6.62, "r²SCAN": 4.91}, "level_above_valence_band_eV": {"HSE06": 4.21, "DD-r²SCAN": 4.81, "HISS": 4.79, "r²SCAN": 3.69}, "distance_between_the_minima_u½Å": {"HSE06": 1.23, "DD-r²SCAN": 1.23, "HISS": 1.24, "r²SCAN": 1.22}, "longest_move_of_an_atom_Å": {"HSE06": 0.09, "DD-r²SCAN": 0.09, "HISS": 0.1, "r²SCAN": 0.09}, "part_of_each_relaxation_energy_from_ions_beyond_the_cell_eV": 0.2, "states": [{"charge": 0, "net_spin_μB": 2, "structure_in_HSE06": "One Zr lies on a 4-fold site of Al, with 4 N at 2.10 to 2.85 Å. A 4-fold site of N is empty, 1.67 Å from the Zr.", "relaxation_energy_eV": {"HSE06": 0.69, "DD-r²SCAN": 0.72, "HISS": 0.74, "r²SCAN": 0.68}, "phonon_energy_meV": {"HSE06": 52, "DD-r²SCAN": 53, "HISS": 54, "r²SCAN": 51}, "Huang_Rhys_factor": {"HSE06": 11.0, "DD-r²SCAN": 11.0, "HISS": 12.0, "r²SCAN": 11.0}}, {"charge": -1, "net_spin_μB": 1, "structure_in_HSE06": "One Zr lies 0.31 Å from a 4-fold site of Al, with 4 N at 2.12 to 2.86 Å. A 4-fold site of N is empty, 1.63 Å from the Zr.", "relaxation_energy_eV": {"HSE06": 0.68, "DD-r²SCAN": 0.71, "HISS": 0.73, "r²SCAN": 0.67}, "phonon_energy_meV": {"HSE06": 52, "DD-r²SCAN": 54, "HISS": 55, "r²SCAN": 52}, "Huang_Rhys_factor": {"HSE06": 11.0, "DD-r²SCAN": 11.0, "HISS": 11.0, "r²SCAN": 11.0}}], "electron_capture": {"reaction": "Zr_Al–v_N(0) + e⁻ → Zr_Al–v_N(-1)", "centre": "neutral", "energy_released_eV": {"HSE06": 1.39, "DD-r²SCAN": 1.84, "HISS": 1.83, "r²SCAN": 1.22}, "barrier_rests_on_an_extended_curve_in": "HSE06, DD-r²SCAN, HISS and r²SCAN", "Marcus's_barrier_eV": {"HSE06": 0.18, "DD-r²SCAN": 0.44, "HISS": 0.41, "r²SCAN": 0.11}, "emitted_light_eV": {"HSE06": 0.71, "DD-r²SCAN": 1.13, "HISS": 1.1, "r²SCAN": 0.56}, "its_width_at_0_K_eV": {"HSE06": 0.51, "DD-r²SCAN": 0.52, "HISS": 0.52}, "absorbed_light_that_frees_the_carrier_eV": {"HSE06": 2.07, "DD-r²SCAN": 2.55, "HISS": 2.56, "r²SCAN": 1.9}, "direct_multiphonon_cross_section_at_300_K_cm²": {"HSE06": 1.9e-18, "DD-r²SCAN": 2.9e-20, "HISS": 4.6e-20, "r²SCAN": 6.3e-18}, "its_range_among_the_hybrids_in_decades": 1.8, "in_HSE06": {"coupling_eV_per_u½Å": 0.0051, "coupling_taken_at": "Zr_Al–v_N(-1)", "Sommerfeld_factor_at_300_K": 1.0, "coefficient_at_300_K_cm³_per_s": 4e-11, "cross_section_cm²": {"150 K": 1.8e-18, "450 K": 2.5e-18}, "its_activation_energy_near_300_K_eV": 0.01}}, "hole_capture": {"reaction": "Zr_Al–v_N(-1) + h⁺ → Zr_Al–v_N(0)", "centre": "attractive", "energy_released_eV": {"HSE06": 4.21, "DD-r²SCAN": 4.81, "HISS": 4.79, "r²SCAN": 3.69}, "barrier_on_the_curves_eV": {"HSE06": "over 2.5", "DD-r²SCAN": "over 2.5", "HISS": "over 2.5", "r²SCAN": "over 2.5"}, "Marcus's_barrier_eV": {"HSE06": "over 2.5", "DD-r²SCAN": "over 2.5", "HISS": "over 2.5", "r²SCAN": "over 2.5"}, "emitted_light_eV": {"HSE06": 3.52, "DD-r²SCAN": 4.09, "HISS": 4.06, "r²SCAN": 3.01}, "its_width_at_0_K_eV": {"HSE06": 0.52, "DD-r²SCAN": 0.53, "HISS": 0.54, "r²SCAN": 0.51}, "absorbed_light_that_frees_the_carrier_eV": {"HSE06": 4.89, "DD-r²SCAN": 5.52, "HISS": 5.52, "r²SCAN": 4.35}, "doubts_on_the_cross_section": "In HSE06 the capture releases over three times its relaxation energy, where one vibration gives far too little, and other routes usually take over. An attractive centre often captures much faster through its hydrogen-like states.", "direct_multiphonon_cross_section_at_300_K_cm²": {"HSE06": "under 1e-24", "DD-r²SCAN": "under 1e-24", "HISS": "under 1e-24", "r²SCAN": "under 1e-24"}, "in_HSE06": {"coupling_eV_per_u½Å": 0.012, "coupling_taken_at": "Zr_Al–v_N(0)", "Sommerfeld_factor_at_300_K": 16.0}}, "agreement_between_methods": {"the_level_lies": {"in the gap's upper half": "HSE06, DD-r²SCAN, HISS and r²SCAN"}, "the_lower_barrier_on_the_curves_is": {"the electron's": "HSE06, DD-r²SCAN, HISS and r²SCAN"}, "the_electron's_capture_is": {"inverted": "HSE06, DD-r²SCAN, HISS and r²SCAN"}, "the_hole's_capture_is": {"inverted": "HSE06, DD-r²SCAN, HISS and r²SCAN"}, "range_of_λ_among_the_hybrids_as_percent_of_its_mean": 7}, "atoms_in_HSE06": {"orbital_that_takes_the_carrier": "By Löwdin's projections at x = 0.5 and one k-point, which can make like atoms differ, it has 42% on Zr1 (mostly d), 14% on Al3 (mostly p), 6% on Al1 (mostly p) and 6% on Al2 (mostly p), and 3% on the half of the atoms that is furthest from the defect.", "bonds_and_near_distances_that_change_most_Å_from_0_to_-1": ["Al1–Al2 3.102 → 2.948", "Al3–Zr1 2.838 → 2.746", "Al2–Zr1 2.935 → 2.851", "N3–Zr1 2.149 → 2.223", "Al4–N8 1.913 → 1.975", "N7–Al1 1.911 → 1.955", "N6–Al2 1.911 → 1.955", "Al5–N4 1.937 → 1.903", "N5–Al2 1.896 → 1.927"], "shortest_distances_between_a_vacancy's_neighbours_Å": ["Al–Zr 2.84 → 2.75 (3.07 in the perfect crystal)", "Al–Zr 2.93 → 2.85 (3.11 in the perfect crystal)", "Al–Zr 2.94 → 2.85 (3.11 in the perfect crystal)", "Al–Al 3.10 → 2.95 (3.11 in the perfect crystal)", "Al–Al 3.05 → 3.03 (3.07 in the perfect crystal)", "Al–Al 3.05 → 3.03 (3.07 in the perfect crystal)"], "columns": "atom | place at x = 0, in Å from the defect's middle | move to x = 1, in Å | moments at x = 0 and 1, in μB | Bader charges likewise", "nearest_atoms": ["Zr1 | -0.70 0.40 0.21 | 0.03 -0.02 -0.05 | 0.80 0.37 | 1.63 1.43", "Al1 | 2.23 0.51 0.38 | -0.06 -0.05 0.05 | 0.17 0.11 | 1.80 1.71", "Al2 | 0.68 -2.18 0.38 | 0.01 0.08 0.04 | 0.17 0.11 | 1.80 1.72", "Al3 | 0.72 -0.42 -2.11 | -0.03 0.01 0.02 | 0.16 0.06 | 1.84 1.62", "N1 | -0.83 2.44 -0.26 | 0.01 0.01 0.00 | 0.03 0.02 | -2.31 -2.33", "N2 | -2.54 -0.50 -0.26 | -0.01 -0.01 0.00 | 0.03 0.02 | -2.31 -2.33", "N3 | -0.85 0.49 2.35 | -0.01 0.01 0.02 | 0.03 0.00 | -2.34 -2.38", "N4 | -0.88 0.51 -2.64 | -0.03 0.02 -0.04 | 0.05 0.01 | -2.49 -2.49", "Al4 | 0.72 -0.41 2.86 | 0.00 0.00 -0.08 | 0.05 0.01 | 2.48 2.47", "N5 | 2.24 -3.08 -0.21 | -0.01 0.01 0.01 | 0.00 0.00 | -2.49 -2.49", "N6 | -0.88 -3.13 -0.20 | 0.01 0.01 0.01 | 0.05 0.05 | -2.50 -2.50", "N7 | 2.28 2.32 -0.20 | -0.01 -0.02 0.01 | 0.05 0.05 | -2.50 -2.50", "Al5 | -0.86 0.50 -4.58 | -0.01 0.00 -0.01 | 0.01 0.00 | 2.48 2.48", "N8 | 0.71 -0.41 4.77 | 0.00 0.00 -0.01 | 0.00 0.00 | -2.48 -2.48"]}, "curves_in_HSE06": {"columns": "x | Q in u½Å | the cell's energy in eV above its own minimum, of Zr_Al–v_N(0) | of Zr_Al–v_N(-1). Brackets mark a point that the curve leaves out, as one charge's electrons are changing their state there or before it, and a dash one that wasn't obtained.", "points": ["-2.36 | -2.89 | 2.595 | –", "-1.72 | -2.11 | 1.397 | –", "-1.12 | -1.38 | 0.598 | –", "-0.54 | -0.66 | 0.139 | (0.955)", "0.00 | 0.00 | 0.000 | 0.477", "0.25 | 0.31 | 0.030 | 0.271", "0.50 | 0.61 | 0.121 | 0.122", "0.75 | 0.92 | 0.273 | 0.031", "1.00 | 1.23 | 0.487 | 0.000", "1.54 | 1.89 | 1.156 | 0.145", "2.09 | 2.57 | 2.150 | 0.607", "2.64 | 3.24 | 3.460 | 1.408", "3.21 | 3.95 | 5.154 | 2.609"]}, "host_crystal": {"primitive_cell_Å": ["3.1071 0.0000 0.0000", "-1.5536 2.6908 0.0000", "0.0000 0.0000 4.9789"], "supercell_matrix": [[-4, 0, 0], [1, -2, 2], [2, 5, 0]], "nearest_image_Å": 12.4, "means_over_directions_in_r²SCAN": {"optical_permittivity": 4.24, "static_permittivity": 8.23, "mean_longitudinal_optical_phonon_meV": 113}, "masses_of_one_band_and_valley_in_HSE06": {"electron": {"density_of_states": 0.3, "harmonic_mean": 0.3}, "hole": {"density_of_states": 1.6, "harmonic_mean": 0.64}}}, "run_times": ["HSE06 relaxation and search for lower electronic states in our DFT code, 3 runs (159 atoms): 20 to 26 s each on one H100.", "HSE06 in our DFT code: both charges' relaxations, the points of both curves, and the searches for lower electronic states (159 atoms): 149 s on one H100.", "HSE06 relaxation of the perfect supercell, and band edges in the primitive cell, in our DFT code (160 atoms): 16 s on one H200.", "HSE06 electron–phonon couplings with the band edges in our DFT code (159 atoms): 101 s on one H100.", "DD-r²SCAN in our DFT code: both charges' relaxations, the points of both curves, and the searches for lower electronic states (159 atoms): 203 s on one H100.", "DD-r²SCAN relaxation of the perfect supercell, and band edges in the primitive cell, in our DFT code (160 atoms): 17 s on one H200.", "HISS in our DFT code: both charges' relaxations, the points of both curves, and the searches for lower electronic states (159 atoms): 202 s on one H100.", "HISS relaxation of the perfect supercell, and band edges in the primitive cell, in our DFT code (160 atoms): 34 s on one H200.", "r²SCAN in our DFT code: both charges' relaxations, the points of both curves, and the searches for lower electronic states (159 atoms): 709 s on 32 vCPUs (AMD EPYC 9755).", "r²SCAN relaxation of the perfect supercell, and band edges in the primitive cell, in our DFT code (160 atoms): 12 s on one H200."]}